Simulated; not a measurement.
{"formula": "CaFe4B4", "space_group": "P4_2/n", "property": "relaxed structure and formation energy", "method": {"name": "r²SCAN", "program": "dft", "known_error": "On magnetic metals in our tests, it missed measured formation enthalpies by 0.08 eV per atom and volumes by 2% on average. Its competing phases and elements may have used any of our builds. Put on one zero, their energies agreed within 0.13 meV per atom in nine of ten, but about one magnetic run in fifty ended in another state."}, "notes": ["A learned potential took the relaxation's first steps, and DFT finished it. No distortion of lower symmetry was looked for, except any that an order of spins or orbitals brings, so the crystal may be unstable against one.", "The hull is built from a list of measured and predicted phases of these elements, in the same method. Most of those were relaxed by a learned potential and then loosely by DFT, which in a few left the potential's cell as it was.", "In our tests the cohesive energies of 22 transition metals missed by 0.4 eV per atom on average, and a compound carries its elements' errors in proportion.", "Our list of phases has no other structure of this formula, so none was compared.", "r²SCAN puts the magnetic metals Cr, Fe and Co too low in energy beside many of their compounds, so one that has been made can seem unstable, most of all where that element is among its competing phases. In our tests, the formation energies of CoSb, Co₂P, Zr₂Co, HfCo₂, FeGe, FeSi and Cr₃Si lay about 0.1 to 0.2 eV per atom above measured ones, but those of Pt's alloys with Cr or Fe (CrPt₃, FePt, FePt₃ and Fe₃Pt) lay about as far below.", "r²SCAN can give a metal moments that are too large, or that the real one lacks, and can choose the wrong order."], "caution": "Some of these results are doubtful; see the notes after them.", "structure": {"origin_choice": 2, "cell": {"a": 7.016, "c": 3.868}, "sites": [["Ca", "2a", 0.25, 0.25, 0.25], ["Fe", "8g", 0.1182, 0.6304, 0.1316], ["B", "8g", 0.0567, 0.9211, 0.1367]], "relaxed_in": "r²SCAN", "before_relaxation": {"source": "a calculated one from the Alexandria database", "space_group": "P4_2/n", "origin_choice": 2, "cell": {"a": 6.945, "c": 3.849}, "sites": [["Ca", "2a", 0.25, 0.25, 0.25], ["Fe", "8g", 0.1196, 0.6306, 0.1322], ["B", "8g", 0.058, 0.9194, 0.1378]]}}, "values": {"formation_energy_eV_per_atom": -0.255, "energy_above_hull_meV_per_atom": 37, "cohesive_energy_eV_per_atom": 5.31, "band_gap_eV": 0.0, "states_at_fermi_level_per_eV_per_atom": 0.15, "unenhanced_sommerfeld_coefficient_mJ_per_K2_per_mol_of_atoms": 0.36, "density_g_per_cm3": 5.35, "volume_Å3_per_atom": 10.58, "magnetic_order": "antiferromagnetic", "kind_of_order_is_decided_in_this_method": true, "net_moment_μB_per_formula_unit": 0.0, "dimensions_of_bonding": 3, "is_polar": false, "nearest_neighbours_Å": {"B–B": 1.73, "Fe–B": 2.0, "Ca–B": 2.71}, "neighbours": {"Ca": "12 B (4 at 2.71, 4 at 2.88 and 4 at 3.42 Å) and 8 Fe (4 at 2.86 and 4 at 3.09 Å)", "Fe": "5 B at 2.00 to 2.31 Å, 6 Fe (1 at 2.50, 4 at 2.62 and 1 at 2.67 Å) and 2 Ca at 2.86 and 3.09 Å", "B": "1 B at 1.73 Å, 5 Fe at 2.00 to 2.31 Å and 3 Ca (1 at 2.71, 1 at 2.88 and 1 at 3.42 Å)"}, "shortest_distances_of_other_pairs_Å": {"Ca–Ca": 3.87}, "lowest_mixture_of_other_formulas": [{"formula": "Fe2B", "space_group": "I4/mcm", "share_of_atoms": 0.667, "formation_energy_eV_per_atom": -0.243, "structure_is_from": "the Materials Project"}, {"formula": "CaB4", "space_group": "P4/mbm", "share_of_atoms": 0.278, "formation_energy_eV_per_atom": -0.466, "structure_is_from": "the Materials Project"}, {"formula": "Ca", "share_of_atoms": 0.056}], "energy_above_that_mixture_meV_per_atom": 37}, "notes_on_the_results": {"notes": ["The states at the Fermi level are averaged over about 0.1 eV. Its bands overlap so little that this average may be what gives it most of them, so they and the Sommerfeld coefficient are only rough.", "The formation energy is relative to fcc Ca, ferromagnetic bcc Fe and α-rhombohedral B.", "The relaxed crystal is itself among the listed phases, one from Alexandria.", "It has no gap, as the valence and conduction bands overlap, by at least 0.07 eV."]}, "run_times": {"relaxation_and_ground_state": ["The learned potential PET-OMat, first guess at the structure, which DFT may not use (18 atoms): 10 s on 4 vCPUs (AMD EPYC).", "r²SCAN single point, 24 runs: from 9 s (18 atoms, 224 k-points, light settings) to 2.6 min (18 atoms, 224 k-points, spin-polarised, light settings) on 4 vCPUs, summing to 22 min.", "r²SCAN single point, 8 runs (spin-polarised): from 15 s (36 atoms, 5×5×5 k-mesh, light settings) to 2.4 min (18 atoms, 224 k-points, light settings) on 16 vCPUs, summing to 5.4 min.", "r²SCAN single point, 2 runs (spin-polarised, light settings): 4 s (36 atoms, 112 k-points) and 4 s (18 atoms, 224 k-points) on one H100 GPU.", "r²SCAN relaxation (18 atoms, 216 k-points, spin-polarised, 6 steps): 5 s on one H100 GPU.", "r²SCAN relaxation, 2 runs (spin-polarised): 16 s (36 atoms, 96 k-points, 6 steps) and 38 s (18 atoms, 192 k-points, 7 steps) on 16 vCPUs (AMD EPYC).", "r²SCAN single point, 5 runs (18 atoms, 224 k-points, spin-polarised, light settings): 68 s to 7.2 min each on 16 vCPUs, summing to 14 min.", "r²SCAN single point, 2 runs (18 atoms, 224 k-points, spin-polarised, light settings): 7.8 to 20 min each on 4 vCPUs.", "r²SCAN single point, with its SCF unconverged (18 atoms, 224 k-points, spin-polarised, light settings): 11 min on 4 vCPUs (AMD EPYC).", "r²SCAN single point with band energies, 2 runs (36 atoms, 256 k-points, spin-polarised): 61 s (bands at 107 k-points) and 75 s (bands at 30 k-points) on 16 vCPUs (AMD EPYC).", "r²SCAN single point with band energies (36 atoms, 256 k-points, bands at 17 k-points, spin-polarised): 4 s on one H100 GPU.", "Together these used 10 vCPU-hours and 16 s of an H100."]}}